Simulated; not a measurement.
{"formula": "ZrRu5Ga4", "space_group": "P4/mmm", "property": "electric field gradients and quadrupole couplings", "method": {"name": "r²SCAN", "program": "dft", "known_error": "In our tests on 74 crystals, none a known magnet or with a U, 83 quadrupole couplings lay typically 10% from the measured ones, but small ones can be far off, and in four salts with nearly degenerate d orbitals Fe's Mössbauer splittings were mostly 1.6 to 3 times too large."}, "notes": ["The gradients are for atoms at rest. Vzz is the tensor's principal value of largest size. A coupling is the size of eQVzz/h, for the isotope's tabulated quadrupole moment Q (Stone, IAEA, INDC(NDS)-0833, 2021). A site's number counts its element's sites in the structure's order.", "The gradients are those of the magnetic state, whose order, uneven filling of the orbitals or slight distortion can give a site a gradient or an asymmetry that the structure's symmetry forbids. Where it makes a site's atoms differ, the largest is given. An NQR line leaves out the hyperfine field of that order, which would split it."], "caution": "Some of these results are doubtful; see the notes after them.", "structure": {"cell": {"a": 3.089, "c": 14.969}, "sites": [["Zr", "1a", 0, 0, 0], ["Ru", "1d", 0.5, 0.5, 0.5], ["Ru", "2h", 0.5, 0.5, 0.1105], ["Ru", "2h", 0.5, 0.5, 0.3048], ["Ga", "2g", 0, 0, 0.2076], ["Ga", "2g", 0, 0, 0.402]], "relaxed_in": "r²SCAN", "starting_structure": "a calculated one from the Alexandria database"}, "values": {"sites": {"Zr": {"Vzz_1e21_V_per_m2": 0.69, "asymmetry": 0.0, "isotope": "91Zr", "quadrupole_coupling_size_MHz": 2.92, "highest_NQR_line_MHz": 0.875}, "Ru1": {"Vzz_1e21_V_per_m2": -2.6, "asymmetry": 0.0, "isotope": "101Ru", "quadrupole_coupling_size_MHz": 28.9, "highest_NQR_line_MHz": 8.67}, "Ru2": {"Vzz_1e21_V_per_m2": -0.25, "asymmetry": 0.0, "isotope": "101Ru", "quadrupole_coupling_size_MHz": 2.83, "highest_NQR_line_MHz": 0.849}, "Ru3": {"Vzz_1e21_V_per_m2": -2.53, "asymmetry": 0.0, "isotope": "101Ru", "quadrupole_coupling_size_MHz": 28.1, "highest_NQR_line_MHz": 8.44}, "Ga1": {"Vzz_1e21_V_per_m2": -1.53, "asymmetry": 0.0, "Vzz_axis": "along c (towards a neighbouring Ga)", "isotope": "69Ga", "quadrupole_coupling_size_MHz": 6.33, "highest_NQR_line_MHz": 3.16}, "Ga2": {"Vzz_1e21_V_per_m2": 0.21, "asymmetry": 0.0, "Vzz_axis": "along c (towards a neighbouring Ga)", "isotope": "69Ga", "quadrupole_coupling_size_MHz": 0.866, "highest_NQR_line_MHz": 0.433}}}, "ground_state": {"method": "r²SCAN", "program": "dft", "energy_above_hull_meV_per_atom": 73, "magnetic_order": "ferromagnetic", "kind_of_order_is_decided_in_this_method": false}, "notes_on_the_results": {"notes": ["At Ga2, a coarser mesh of k-points changes the gradient by 13%.", "By Löwdin's projections, Ga1's p orbital along the axis of Vzz holds 0.78 electrons, and the two across it 0.72 each on average; Ga2's p orbital along the axis of Vzz holds 0.72 electrons, and the two across it 0.72 each on average. These counts move charge from anions to cations, so they compare only between sites with like neighbours, and to about 0.03 electron. In our tests an imbalance of under 0.2 electron followed the gradient poorly.", "At Zr, Ru1, Ru2 and Ru3, a coarser mesh of k-points may change the gradient by up to a quarter, or by 0.04 × 10²¹ V/m² where it is small.", "The remaining notes are on the crystal's structure and ground state.", "The magnetic order is undecided, since the lowest states are too close to rank with confidence. DFT often gives a metal weak moments that the real one lacks, so this one's may not be real.", "The ground state leaves out spin–orbit coupling, which is strong on Ru, and can change or remove the moments, and with them the order and any gap."]}, "run_times": {"this_property": ["r²SCAN single point with electric field gradients, 2 runs (10 atoms, spin-polarised): 72 s (1,350 k-points) and 1.9 min (2,704 k-points) on 16 vCPUs (Intel Xeon).", "r²SCAN single point (10 atoms, 676 k-points, spin-polarised): 28 s on 16 vCPUs (Intel Xeon).", "Together these used 56 vCPU-minutes."]}}